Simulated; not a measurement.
{"formula": "La4Pd3Bi8", "space_group": "P-4m2", "property": "Bader charges", "method": {"name": "r²SCAN+rVV10, with Bader's analysis of the density", "program": "our DFT code", "known_error": "In our tests on over 100 crystals, our DFT code's and VASP's mean charges of an element differed by 0.01 e in the median, and by about 0.3 e at most, in perchlorates, where our DFT code's match a calculation with all the electrons."}, "notes": ["Sites are numbered by element in the order of the structure's list, and are given only where an element's atoms differ by 0.05 e or more.", "A Bader charge is not an oxidation state: in a salt it's usually smaller, and in an alloy it also counts how the atoms share the space.", "Our own script averages the atoms' charges, and gives any maximum of the density on a bond between two like atoms of a non-metal or metalloid to those atoms.", "Electrons between the atoms, as in an electride, count as an atom's unless the density has a maximum there.", "The values leave out spin–orbit coupling."], "values": {"mean_charges_e": {"La": 1.49, "Pd": -0.69, "Bi": -0.49}, "charges_of_unlike_sites_e": {"Pd1": -0.63, "Pd2": -0.63, "Pd3": -0.8, "Bi1": -0.53, "Bi2": -0.52, "Bi3": -0.6, "Bi4": -0.31}, "mean_basin_volumes_Å3": {"La": 23.4, "Pd": 20.9, "Bi": 33.9}}, "structure": {"cell": {"a": 4.646, "c": 19.827}, "sites": [["La", "2g", 0, 0.5, 0.1193], ["La", "2g", 0, 0.5, 0.6131], ["Pd", "1a", 0, 0, 0], ["Pd", "1b", 0.5, 0.5, 0], ["Pd", "1c", 0.5, 0.5, 0.5], ["Bi", "2e", 0, 0, 0.2518], ["Bi", "2f", 0.5, 0.5, 0.2528], ["Bi", "2g", 0, 0.5, 0.4281], ["Bi", "2g", 0, 0.5, 0.9222]], "relaxed_in": "r²SCAN+rVV10", "starting_structure": "a calculated one, made by putting other elements into a structure from the Materials Project or the Crystallography Open Database and relaxing it with the learned potential PET-OMat"}, "ground_state": {"method": "r²SCAN+rVV10", "program": "our DFT code", "energy_above_hull_meV_per_atom": 15, "magnetic_order": "none"}, "run_times": {"this_property": ["Our DFT code, r²SCAN+rVV10 single point with Bader charges (15 atoms, 256 k-points): 36 s on 16 vCPUs (AMD EPYC)."]}}